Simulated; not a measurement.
{"formula": "Ag2MgSnS4", "space_group": "P-42m", "property": "Seebeck coefficient against doping and temperature", "of": {"carriers": "electrons"}, "method": {"name": "Boltzmann equation at a constant relaxation time, on r²SCAN's bands with spin–orbit coupling", "program": "The DFT code and BoltzTraP2 26.3.1", "known_error": "In our tests on 18 doped crystals with gaps under 1 eV in r²SCAN, it missed 76 measured coefficients by 24 μV/K in the median, and nine in ten by under 100."}, "notes": ["BoltzTraP2 interpolated the bands from 121 k-points that symmetry leaves distinct, and misses further points near the edges by about 1 meV.", "Each mass is that of one parabolic band with as many electrons and the same conductivity or Seebeck coefficient. Those are of the electrons alone, and count the undoped crystal's own among them.", "The values without an axis are for grains of all orientations side by side.", "While one sign of carrier conducts, the coefficient depends on how the relaxation time changes with energy, and not on its length. The second set of values has scattering in proportion to the density of states, which in doped crystals missed measurements by more, nearly always falling short, and sometimes had the wrong sign.", "Doping only moves the Fermi level in the static crystal's bands, which is crude at 10²¹ per cm³. Phonon drag and polarons are left out, and whether the crystal can be so doped or so heated isn't calculated.", "The remaining notes are on the crystal's structure and ground state.", "r²SCAN puts Cu's and Ag's filled d levels too high, so such a compound's gap is typically 0.6 to 1.1 eV too narrow, and can close."], "caution": "Some of these results are doubtful; see the notes after them.", "values": {"net_doping_per_cm3": [1e+18, 1e+19, 1e+20, 1e+21], "seebeck_coefficient_microvolt_per_K": {"300 K": [-307, -144, -60, null], "600 K": [-434, -250, -113, null], "900 K": [-485, -319, -156, null]}, "seebeck_coefficient_with_scattering_by_density_of_states_microvolt_per_K": {"300 K": [-238, -70, -24, null], "600 K": [-335, -151, -46, null], "900 K": [-397, -215, -74, null]}, "seebeck_coefficient_by_axis_microvolt_per_K": {"a": {"300 K": [-306, -142, -59, null], "600 K": [-432, -247, -111, null], "900 K": [-481, -317, -155, null]}, "c": {"300 K": [-309, -148, -63, null], "600 K": [-441, -256, -116, null], "900 K": [-494, -325, -159, null]}}, "conductivity_over_relaxation_time_1e18_per_ohm_m_s": {"300 K": [0.12, 1.1, 8.5, null], "600 K": [0.1, 0.99, 8.1, null], "900 K": [0.099, 0.87, 7.6, null]}, "conductivity_over_relaxation_time_by_axis_1e18_per_ohm_m_s": {"a": {"300 K": [0.13, 1.2, 8.9, null], "600 K": [0.11, 1.1, 8.5, null], "900 K": [0.1, 0.92, 7.9, null]}, "c": {"300 K": [0.1, 0.96, 7.8, null], "600 K": [0.089, 0.87, 7.5, null], "900 K": [0.088, 0.78, 7.0, null]}}, "undoped_seebeck_coefficient_microvolt_per_K": {"600 K": -581, "900 K": -408}, "undoped_seebeck_coefficient_with_scattering_by_density_of_states_microvolt_per_K": {"600 K": -754, "900 K": -495}, "undoped_seebeck_coefficient_by_axis_microvolt_per_K": {"a": {"600 K": -581, "900 K": -395}, "c": {"600 K": -582, "900 K": -441}}, "undoped_conductivity_over_relaxation_time_1e18_per_ohm_m_s": {"600 K": 0.00081, "900 K": 0.033}, "undoped_conductivity_over_relaxation_time_by_axis_1e18_per_ohm_m_s": {"a": {"600 K": 0.00087, "900 K": 0.035}, "c": {"600 K": 0.00071, "900 K": 0.029}}, "undoped_carriers_of_each_sign_per_cm3": {"600 K": 6800000000000000.0, "900 K": 3.2e+17}, "fermi_level_above_the_conduction_band_bottom_eV": {"300 K": [-0.02, 0.06, 0.22, null], "600 K": [-0.12, 0.01, 0.2, null], "900 K": [-0.24, -0.06, 0.17, null]}, "conductivity_mass_in_electron_masses": {"300 K": [0.23, 0.25, 0.33, null], "600 K": [0.27, 0.28, 0.35, null], "900 K": [0.32, 0.32, 0.37, null]}, "seebeck_mass_in_electron_masses": {"300 K": [0.23, 0.27, 0.44, null], "600 K": [0.32, 0.34, 0.45, null], "900 K": [0.39, 0.4, 0.46, null]}, "highest_power_factor_over_relaxation_time_1e10_W_per_m_K2_s": {"300 K": 3.2, "600 K": 10, "900 K": 19}, "doping_at_that_power_factor_per_cm3": {"300 K": 6e+19, "600 K": 1e+20, "900 K": 2e+20}, "seebeck_coefficient_at_that_power_factor_microvolt_per_K": {"300 K": -76, "600 K": -111, "900 K": -125}, "with_a_coefficient_of_at_least_100_microvolt_per_K": {"highest_power_factor_over_relaxation_time_1e10_W_per_m_K2_s": {"300 K": 3.0}, "doping_at_that_power_factor_per_cm3": {"300 K": 3e+19}, "seebeck_coefficient_at_that_power_factor_microvolt_per_K": {"300 K": -100}}, "gap_of_these_bands_eV": 0.92}, "structure": {"cell": {"a": 5.65, "c": 5.98}, "sites": [["Ag", "2e", 0.5, 0, 0], ["Mg", "1b", 0.5, 0.5, 0.5], ["Sn", "1c", 0, 0, 0.5], ["S", "4n", 0.2471, 0.2471, 0.2653]], "relaxed_in": "r²SCAN", "starting_structure": "a calculated one, made by putting other elements into a structure from the Materials Project or the Crystallography Open Database and relaxing it with the learned potential PET-OMat"}, "ground_state": {"method": "r²SCAN", "program": "dft", "energy_above_hull_meV_per_atom": 22, "magnetic_order": "none"}, "notes_on_the_results": {"notes": ["The undoped crystal's own electrons and holes change the coefficient by 10 μV/K or more up to 10¹⁸ per cm³ at 900 K, and the second set's often at heavier doping and lower temperature too. Those values hang on the gap, and on giving electrons and holes the same relaxation time. r²SCAN usually makes a gap too narrow. HSE06 gives these bands a gap of 1.58 eV.", "The bands have a gap of 0.92 eV, against a gap of 0.94 eV without spin–orbit coupling.", "Within 0.3 eV of their bottom, the conduction bands have minima at Γ (one valley) and at A (one valley, 0.11 eV higher). Valleys with a barrier of under 15 meV between them count as one.", "The undoped values hang on the gap, and the coefficient above all on the assumption that electrons and holes have the same relaxation time. At 600 K they hold only for a perfect crystal, since a real one's defects can outnumber so few carriers. At 300 K the gap is too wide for the sums to give them.", "A null Seebeck coefficient at one doping is where the Fermi level would lie over 0.5 eV beyond the gap, which wasn't calculated.", "The highest power factor is sought among the dopings of 10¹⁷ to 10²¹ per cm³ that give the coefficient the carriers' own sign, and leave the Fermi level within 0.5 eV of the gap. At 300 K its coefficient is under 100 μV/K in size, so the carriers' own conduction of heat would leave a poor thermoelectric.", "The remaining notes are on the crystal's structure and ground state.", "Another structure of this formula, one from Alexandria in space group I-4, lies 17 meV per atom below the crystal."]}, "run_times": {"this_property": ["r²SCAN+SOC single point with band energies, 3 runs (8 atoms, 5×5×5 k-mesh): from 11 s (bands at 30 k-points) to 20 s (bands at 86 k-points) on 16 vCPUs (AMD EPYC), summing to 42 s.", "r²SCAN+SOC single point with band energies (8 atoms, 5×5×5 k-mesh, bands at 3 k-points): 18 s on 4 vCPUs (AMD EPYC).", "BoltzTraP2, band interpolation and Boltzmann transport (8 atoms, 12 bands, 121 irreducible k-points): 9 s on 4 vCPUs (AMD EPYC).", "BoltzTraP2, band interpolation and search for valleys (8 atoms, 12 bands, 121 irreducible k-points): 7 s on 4 vCPUs (AMD EPYC).", "Together these used 13 vCPU-minutes."]}}